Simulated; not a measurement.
{"series": "The residual resistivity of metals with Ni on sites of the host, about 12 for each 100 of all the crystal's sites", "what_changes": "the host", "about": "These values are gathered from the members' own records, and the series may have further members that aren't given here. A pair of members is compared in the methods that have both. The methods disagree on it if two put it in opposite orders, each by more than any stated margin, and it's otherwise too close to tell if one is within that margin. Signs are counted likewise. A percentage is null where the mean size is within the margin. Agreement between methods doesn't show that they're right.", "quantities": [{"quantity": "the residual resistivity, in µΩ·cm", "methods_and_checks": ["The Kubo–Greenwood formula on plane-wave DFT in VASP, with our own extrapolation from an added scattering rate η to none, in three random supercells of about 200 sites, with their atoms at rest after relaxations by a learned potential and then PBEsol. The cells' scatter leaves a value unsure by several per cent or more, in all the methods alike, so close members' order is unsure. We didn't calculate whether a crystal would hold so much disorder. We compared about 680 of our results with about 3 defects for each 100 sites, in PBEsol, with the dilute limit by another method and program, which they needn't match exactly. In hosts with ample carriers, about 530 defects with no spin gave a median of 0.99 times that limit, with four fifths between 0.78 and 1.22 times, and all between 0.3 and 2.5. Another 70 weak scatterers, whose limit is under 5 µΩ·cm, gave 0.8 to 2.3 times, and 34 that were run with spin 0.2 to 1.9. In semimetals and other hosts with few carriers, 46 gave 0.1 to 3.3 times. That leaves out the cases that we call unresolved and ten whose guests lay in another place, and no larger amount was compared. The functionals share these errors, so their spread is no bound on them. This method narrowly passed its lab check on crystals. r²SCAN (or PBEsol, for three with moments) was off by a factor of 1.32 on average, where our limit for passing is 1.35, against the measured residual resistivities of 21 crystals with 2 to 26% of vacancies or solutes. It gave 0.6 to 1.3 times the measured value, but 3.5 times for one nitride whose perfect crystal is unstable. It put in the right order all ten pairs that differ only in amount, and whose measured values differ by over 20%. None had interstitials or exchanged atoms, and none was of NiAl, TiN, Ru, Mo, Rh or Ir."], "members": [{"member": "Al (fcc), with 12.0 for each 100 of all its sites", "r²SCAN": 21.8, "PBEsol": 20.0, "LDA": 19.4}, {"member": "Mo (bcc), with 12.0 for each 100 of all its sites", "r²SCAN": 53.6, "PBEsol": 53.3, "LDA": 52.8}, {"member": "Ru (hcp), with 12.0 for each 100 of all its sites", "r²SCAN": 28.4, "PBEsol": 29.1, "LDA": 28.4}, {"member": "Ta (bcc), with 12.0 for each 100 of all its sites", "r²SCAN": 52.5, "PBEsol": 49.6, "LDA": 47.9}, {"member": "W (bcc), with 12.0 for each 100 of all its sites", "r²SCAN": 62.3, "PBEsol": 62.0, "LDA": 61.3}], "agreement": {"margin": 2.0, "all methods": {"on_each_member's_sign": {"agree": 5, "disagree": 0}, "on_each_pair's_order": {"agree": 9, "disagree": 0, "too_close_to_tell": 1}}, "PBEsol against r²SCAN": {"on_each_member's_sign": {"agree": 5, "disagree": 0}, "on_each_pair's_order": {"agree": 9, "disagree": 0, "too_close_to_tell": 1}, "mean_difference": -0.92, "mean_absolute_difference_as_percent_of_the_mean_size": 2.7, "mean_absolute_difference_in_changes_between_members_as_percent_of_their_mean_size": 8.2}, "LDA against r²SCAN": {"on_each_member's_sign": {"agree": 5, "disagree": 0}, "on_each_pair's_order": {"agree": 9, "disagree": 0, "too_close_to_tell": 1}, "mean_difference": -1.76, "mean_absolute_difference_as_percent_of_the_mean_size": 4.0, "mean_absolute_difference_in_changes_between_members_as_percent_of_their_mean_size": 10.2}}}]}